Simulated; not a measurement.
{"formula": "FePdCl6", "space_group": "C2/c", "property": "band gap", "method": {"name": "HSE06, without phonons or spin–orbit coupling", "program": "dft", "known_error": "In our tests on 44 magnetic insulators of 3d metals, HSE06 missed the measured gap, mostly an edge of absorption, by 0.7 eV on average, and was usually too wide."}, "notes": ["Whether the gap is direct is judged in the zone of the magnetic cell, which is twice as large as the crystal's primitive cell and folds its bands.", "The remaining notes are on the crystal's structure and ground state.", "r²SCAN+U+rVV10 can choose the wrong magnetic order, or give one to a crystal that really has none."], "structure": {"cell": {"a": 6.169, "b": 10.374, "c": 11.494, "beta": 92.26}, "sites": [["Fe", "4e", 0, 0.0086, 0.25], ["Pd", "4e", 0, 0.6688, 0.25], ["Cl", "8f", 0.149, 0.1672, 0.8667], ["Cl", "8f", 0.1768, 0.4892, 0.8648], ["Cl", "8f", 0.1669, 0.1569, 0.376]], "relaxed_in": "r²SCAN+U+rVV10 (U = 2.5 eV on Fe)", "starting_structure": "a calculated one from the Open Quantum Materials Database"}, "values": {"band_gap_eV": 1.87, "gap_type": "direct", "least_direct_gap_eV": 1.87, "sizes_of_the_largest_moments_within_atomic_spheres_μB": {"Fe": 4.08, "Pd": 0.55, "Cl": 0.26}}, "ground_state": {"method": "r²SCAN+U+rVV10", "program": "dft", "energy_above_hull_meV_per_atom": 10, "band_gap_eV": 0.81, "magnetic_order": "antiferromagnetic"}, "run_times": {"this_property": ["HSE06 single point with band energies (32 atoms, 12 k-points, bands at 8 k-points, spin-polarised): 93 s on 32 vCPUs (Intel Xeon)."]}}